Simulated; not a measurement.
{"formula": "Tm2Fe2Si2C", "space_group": "C2/m", "property": "magnetic moments under pressure", "method": {"name": "r²SCAN, from cells of slightly less and more volume with the shape and atoms relaxed, at 0 K", "program": "our DFT code", "known_error": "In our tests of r²SCAN on three strongly magnetic metals, the net moment's fall with pressure was within 12% of the measured one in two of them, but three times too small in YFe₂, and in 29 crystals whose d ln m/d ln V was 1 or more, another meta-GGA found no magnetic order in half, and typically differed by a factor of two in the rest; none of those tests used our PAW files with 4f in the core."}, "notes": ["The remaining notes are on the crystal's structure and ground state.", "Tm is calculated as trivalent, with its 4f electrons held in the core, so their moment and levels are left out. Its PAW file is pslibrary's, regenerated with an added f projector that was set by agreement with VASP.", "r²SCAN can give a metal moments that are too large, or that the real one lacks, and can choose the wrong order."], "caution": "The crystal's structure or ground state is in some doubt; see the notes after the results.", "structure": {"cell": {"a": 10.448, "b": 3.883, "c": 6.676, "beta": 129.17}, "sites": [["Tm", "4i", 0.4416, 0, 0.1745], ["Fe", "4i", 0.2024, 0, 0.3048], ["Si", "4i", 0.1565, 0, 0.6047], ["C", "2a", 0, 0, 0]], "relaxed_in": "r²SCAN", "starting_structure": "a calculated one from the Materials Project"}, "values": {"log_moment_slope_with_log_volume": 5.22, "hydrostatic_bulk_modulus_GPa": 110}, "ground_state": {"method": "r²SCAN", "program": "our DFT code", "energy_above_hull_meV_per_atom": 0, "magnetic_order_without_4f_moments": "antiferromagnetic"}, "notes_on_the_results": {"notes": ["With 2% less and more volume (steps of 0.02 in ln V), and the shape and atoms relaxed, in the same magnetic order, the pressure changes by +2.24 and −2.16 GPa, which is a bulk modulus of 110 GPa. Each 1% of volume changes a by 0.35%, b by 0.24% and c by 0.40%, and the angles too.", "The integral of the spin density's size, which is 0.52 μB per atom, changes by −11.71% when squeezed and by +9.18% when stretched, so d ln m/d ln V is 5.22.", "The remaining notes are on the crystal's structure and ground state.", "In its magnetic order, a distortion shifts atoms by up to 0.01 Å, which is averaged out in the structure that is given."]}, "run_times": {"this_property": ["Our DFT code, r²SCAN relaxation in a fixed cell, 11 runs (14 atoms, 486 k-points, spin-polarised): from 54 s (2 steps) to 2.1 min (4 steps) on 16 vCPUs (AMD EPYC), summing to 18 min."]}}